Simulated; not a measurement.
{"formula": "KHg(CN)2I", "space_group": "Cmcm", "property": "phonon spectrum", "method": {"name": "harmonic phonons by finite displacements in r²SCAN+rVV10", "program": "The DFT code for the forces and phonopy 4.13 for the interpolation, with our own scripts for the force constants and sums", "known_error": "In our tests of r²SCAN on insulators without moments, the highest optical frequency at Γ, without any longitudinal shift, was typically 1.3% from the measured one (91 crystals) and the entropy at 298 K 1.2% (62), with nine in ten within about 6 and 4%, but one soft polar mode was 30% too low."}, "notes": ["The force constants are from frozen waves at 6 distinct wavevectors, on a superlattice that is at least 8 Å across.", "The LO–TO splitting is from Born charges and ε∞ found by perturbation theory with r²SCAN.", "On a superlattice under 10 Å across the displacements may be off by 5% or more, since it has few of the long waves on which they rest.", "The sums over the modes are given whether or not the crystal survives to each temperature, and leave out anharmonicity and thermal expansion.", "An instability between the calculated wavevectors could be missed, as could a weak one to a uniform strain.", "The Debye temperature is that of a Debye spectrum with the same mean frequency, and can lie far from the usual one, which rests on the sound waves.", "The dispersion's lines are in the reciprocal axes of the conventional cell, and run from Γ up to the wave that doubles the primitive cell. A point with * is interpolated, which is least sure for the lowest branches, and can make a real mode imaginary. At ζ = 0 the longitudinal modes have their shift for that direction. On a superlattice under 10 Å across, a low mode with * can be off by half or more, as one was in our test of HfVGe.", "Wavevectors q are in the reciprocal axes of the conventional cell. After ≡ comes the shortest equivalent one.", "The values leave out spin–orbit coupling.", "The remaining notes are on the crystal's structure and ground state.", "The gap in r²SCAN+rVV10 is typically 20 to 30% too narrow, by our tests.", "With spin–orbit coupling a gap in r²SCAN+rVV10 is usually too narrow, so it needn't be nearer the real one than the gap without."], "values": {"has_imaginary_modes": false, "highest_frequency_cm-1": 2241, "optical_frequencies_at_gamma_cm-1": [33, 36, 42, 45, 47, 53, 66, 68, 69, 69, 76, 77, 79, 91, 104, 112, 112, 128, 137, 144, 148, 164, 165, 292, 293, 306, 311, 339, 343, 349, 362, 389, 393, 423, 426, 2237, 2238, 2239, 2240], "frequencies_at_zone_boundary_cm-1": {"q = (1/2, 1/2, 0)": [16, 28, 34, 37, 41, 41, 43, 49, 53, 57, 68, 69, 72, 77, 84, 91, 92, 106, 124, 126, 129, 133, 143, 148, 163, 179, 290, 294, 303, 309, 341, 349, 353, 354, 389, 390, 424, 426, 2237, 2237, 2239, 2239], "q = (1, 0, 0) ≡ (0, 1, 0)": [20, 21, 24, 33, 36, 37, 39, 42, 45, 53, 54, 68, 73, 81, 81, 87, 95, 101, 102, 120, 137, 145, 147, 149, 161, 178, 288, 289, 301, 309, 340, 344, 350, 364, 387, 398, 426, 431, 2237, 2238, 2240, 2241], "q = (0, 0, 1/2)": [23, 23, 26, 26, 39, 39, 55, 55, 56, 56, 67, 67, 72, 72, 84, 84, 99, 99, 121, 121, 140, 140, 147, 147, 164, 164, 292, 292, 308, 308, 341, 341, 357, 357, 391, 391, 425, 425, 2238, 2238, 2240, 2240], "q = (1, 0, 1/2) ≡ (0, 1, 1/2)": [27, 27, 28, 28, 32, 32, 53, 53, 54, 54, 66, 66, 70, 70, 75, 75, 109, 109, 118, 118, 124, 124, 156, 156, 169, 169, 288, 288, 305, 305, 342, 342, 358, 358, 391, 391, 428, 428, 2237, 2237, 2240, 2240], "q = (1/2, 1/2, 1/2)": [30, 30, 32, 32, 39, 39, 48, 48, 66, 66, 67, 67, 74, 74, 77, 77, 104, 104, 125, 125, 128, 128, 151, 151, 170, 170, 292, 292, 306, 306, 345, 345, 354, 354, 389, 389, 425, 425, 2237, 2237, 2239, 2239]}, "dispersion_cm-1": {"(ζ, 0, 0)": {"ζ = 0": [0, 0, 0, 33, 36, 45, 47, 53, 54, 66, 68, 69, 76, 77, 79, 84, 91, 104, 112, 112, 128, 137, 148, 164, 165, 172, 292, 293, 306, 311, 341, 343, 349, 362, 389, 393, 423, 426, 2237, 2238, 2239, 2240], "ζ = 1/2*": [17, 28, 34, 37, 40, 41, 44, 49, 56, 57, 67, 68, 77, 77, 80, 92, 93, 105, 124, 126, 131, 137, 138, 146, 171, 174, 290, 294, 302, 309, 341, 350, 353, 354, 389, 390, 424, 426, 2237, 2237, 2239, 2239], "ζ = 1": [20, 21, 24, 33, 36, 37, 39, 42, 45, 53, 54, 68, 73, 81, 81, 87, 95, 101, 102, 120, 137, 145, 147, 149, 161, 178, 288, 289, 301, 309, 340, 344, 350, 364, 387, 398, 426, 431, 2237, 2238, 2240, 2241]}, "(0, ζ, 0)": {"ζ = 0": [0, 0, 0, 33, 36, 42, 45, 47, 53, 68, 69, 69, 69, 76, 77, 79, 91, 112, 112, 127, 128, 137, 144, 148, 165, 165, 292, 293, 306, 311, 339, 343, 349, 362, 389, 393, 423, 435, 2237, 2239, 2239, 2240], "ζ = 1/2*": [13, 13, 25, 30, 33, 40, 42, 42, 51, 60, 60, 69, 71, 80, 80, 84, 97, 102, 106, 124, 138, 139, 143, 154, 156, 175, 290, 291, 303, 310, 339, 343, 350, 363, 388, 395, 424, 433, 2237, 2238, 2239, 2240], "ζ = 1": [20, 21, 24, 33, 36, 37, 39, 42, 45, 53, 54, 68, 73, 81, 81, 87, 95, 101, 102, 120, 137, 145, 147, 149, 161, 178, 288, 289, 301, 309, 340, 344, 350, 364, 387, 398, 426, 431, 2237, 2238, 2240, 2241]}, "(0, 0, ζ)": {"ζ = 0": [0, 0, 0, 33, 39, 42, 47, 53, 58, 66, 69, 69, 76, 77, 79, 86, 91, 104, 112, 128, 137, 143, 144, 148, 164, 165, 292, 293, 306, 311, 339, 343, 352, 362, 389, 393, 424, 426, 2237, 2238, 2239, 2240], "ζ = 1/4*": [12, 16, 21, 31, 33, 45, 50, 51, 60, 62, 65, 70, 73, 75, 81, 85, 94, 103, 115, 126, 138, 142, 145, 148, 164, 165, 292, 292, 306, 310, 339, 342, 353, 360, 390, 392, 425, 426, 2237, 2238, 2239, 2240], "ζ = 1/2": [23, 23, 26, 26, 39, 39, 55, 55, 56, 56, 67, 67, 72, 72, 84, 84, 99, 99, 121, 121, 140, 140, 147, 147, 164, 164, 292, 292, 308, 308, 341, 341, 357, 357, 391, 391, 425, 425, 2238, 2238, 2240, 2240]}}, "density_of_states": {"bin_width_cm-1": 200, "percent_of_modes": [62, 24, 5, 0, 0, 0, 0, 0, 0, 0, 0, 10]}, "mean_frequency_cm-1": 366, "mean_frequency_by_element_cm-1": {"K": 96, "Hg": 68, "C": 666, "N": 502, "I": 62}, "debye_temperature_of_the_mean_frequency_K": 702, "widest_gap_cm-1": 1802, "branch_groups": [{"branches": 26, "range_cm-1": [0, 180], "kinetic_energy_percent": {"N": 25, "I": 23, "K": 23, "Hg": 21}}, {"branches": 2, "range_cm-1": [288, 295], "kinetic_energy_percent": {"C": 72, "N": 28}}, {"branches": 2, "range_cm-1": [301, 311], "kinetic_energy_percent": {"C": 74, "N": 25}}, {"branches": 4, "range_cm-1": [339, 364], "kinetic_energy_percent": {"C": 83, "N": 16}}, {"branches": 2, "range_cm-1": [387, 398], "kinetic_energy_percent": {"N": 57, "C": 43}}, {"branches": 2, "range_cm-1": [423, 435], "kinetic_energy_percent": {"N": 47, "C": 34, "Hg": 19}}, {"branches": 4, "range_cm-1": [2237, 2241], "kinetic_energy_percent": {"C": 57, "N": 43}}], "zero_point_energy_meV_per_atom": 68.1, "vibrational_free_energy_meV_per_atom": {"50 K": 66, "100 K": 60, "200 K": 36, "298 K": 3, "600 K": -136, "1000 K": -375}, "vibrational_entropy_J_per_K_mol_atoms": {"50 K": 8.0, "100 K": 16.4, "200 K": 28.2, "298 K": 36.2, "600 K": 51.4, "1000 K": 63.1}, "isochoric_heat_capacity_J_per_K_mol_atoms": {"50 K": 9.8, "100 K": 14.6, "200 K": 19.2, "298 K": 20.8, "600 K": 22.4, "1000 K": 23.5}, "isochoric_specific_heat_at_298_K_J_per_g_K": 0.348, "mean_on_site_force_constant_N_per_m": {"K": 24, "Hg": 175, "C": 731, "N": 634, "I": 34}, "rms_displacement_along_one_axis_at_298_K_Å": {"K": 0.197, "Hg": 0.184, "C": 0.177, "N": 0.208, "I": 0.166}, "rms_displacement_along_one_axis_at_0_K_Å": {"K": 0.073, "Hg": 0.048, "C": 0.075, "N": 0.088, "I": 0.051}, "rms_displacement_by_axis_at_298_K_Å": {"K": {"a": 0.168, "b": 0.197, "c": 0.222}, "Hg": {"a": 0.195, "b": 0.171, "c": 0.184}, "C": {"a": 0.193, "b": 0.171, "c": 0.166}, "N": {"a": 0.23, "b": 0.176, "c": 0.215}, "I": {"a": 0.139, "b": 0.196, "c": 0.159}}}, "structure": {"cell": {"a": 4.394, "b": 15.98, "c": 9.542}, "sites": [["K", "4c", 0, 0.2373, 0.25], ["Hg", "4a", 0, 0, 0], ["C", "8f", 0, 0.1231, 0.5563], ["N", "8f", 0, 0.1934, 0.5857], ["I", "4c", 0, 0.553, 0.25]], "relaxed_in": "r²SCAN+rVV10", "starting_structure": "a calculated one from the Materials Project"}, "ground_state": {"method": "r²SCAN+rVV10", "program": "dft", "energy_above_hull_meV_per_atom": 368, "magnetic_order": "none"}, "notes_on_the_results": {"notes": ["The optical frequencies at Γ are without the shift of the longitudinal modes, which takes none above the highest.", "The zone's boundary is listed only where a wave doubles the cell. The softest mode there has 50% of its kinetic energy on Hg and 35% on I."]}, "run_times": {"this_property": ["r²SCAN+rVV10 single point (14 atoms, 48 k-points): 23 s on 4 vCPUs (Intel Xeon).", "r²SCAN+rVV10 single point, 62 runs: from 5 s (14 atoms, 48 k-points) to 30 s (28 atoms, 24 k-points) on 16 vCPUs, summing to 13 min.", "r²SCAN DFPT permittivity and Born charges with their ground state (14 atoms, 48 k-points, further k-points of its own for the field's response): 44 s on 16 vCPUs (Intel Xeon).", "phonopy, phonon spectrum and thermal properties from given force constants (14 atoms): 3 s on 4 vCPUs (AMD EPYC).", "phonopy, phonon density of states from given force constants (14 atoms): 2 s on 4 vCPUs (AMD EPYC).", "phonopy, phonon dispersion from given force constants (14 atoms): 2 s on 4 vCPUs (AMD EPYC).", "Together these used 3.8 vCPU-hours."]}}